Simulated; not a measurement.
{"formula": "C5H6CoO4", "space_group": "P2/c", "property": "magnetic ground state among collinear orders", "method": {"name": "r²SCAN+rVV10", "program": "dft", "known_error": "On insulators without a U in our tests, it told rightly whether a magnet has a net moment or is an antiferromagnet in 124 of 135, missed measured ordered moments by 0.4 μB on average, and gave an order to 9 of 22 that really have none. Its competing phases and elements may have used one too. Put on one zero, their energies agreed within 0.13 meV per atom in nine of ten, but about one magnetic run in fifty ended in another state."}, "notes": ["The moments are spins alone, and a site's is that within a sphere whose radius is about 0.4 of its atom's shortest bond.", "A label such as O1 counts that element's sites, in the structure's order.", "Without a U, the gap in r²SCAN+rVV10 of a compound with moments on an open d shell can be several times too narrow."], "caution": "Some of these results are doubtful; see the notes after them.", "values": {"magnetic_order": "antiferromagnetic", "kind_of_order_is_decided_in_this_method": true, "net_moment_μB_per_formula_unit": 0.0, "site_moments_μB": {"Co": [2.45, -2.45], "O1": [0.03, -0.03], "O3": [0.03, -0.03], "O4": [0.03, -0.03]}, "list_of_orders": [{"order": "the ground state's order (spins opposed in all of the Co–Co pairs at 4.54 Å, all at 4.73 Å, none at 6.74 Å and all at 6.87 Å)", "energy_meV_per_magnetic_atom": -6.1}, {"order": "spins opposed in all of the Co–Co pairs at 4.54 Å, all at 4.73 Å, 1/3 at 6.74 Å and all at 6.87 Å", "energy_meV_per_magnetic_atom": -6.1}, {"order": "spins opposed in all of the Co–Co pairs at 4.54 Å, all at 4.73 Å, none at 6.74 Å and none at 6.87 Å", "energy_meV_per_magnetic_atom": -6.1}, {"order": "spins opposed in all of the Co–Co pairs at 4.54 Å, all at 4.73 Å, 1/3 at 6.74 Å and none at 6.87 Å", "energy_meV_per_magnetic_atom": -6.1}, {"order": "parallel spins", "energy_meV_per_magnetic_atom": 0}]}, "structure": {"cell": {"a": 13.595, "b": 4.726, "c": 9.074, "beta": 88.82}, "sites": [["Co", "4g", 0.2525, 0.0268, -0.0044], ["H", "4g", 0.0364, 0.3776, 0.1686], ["H", "4g", 0.0433, 0.1641, 0.9071], ["H", "4g", 0.1236, 0.4517, 0.8947], ["H", "4g", 0.386, 0.2596, 0.2391], ["H", "4g", 0.47, 0.246, 0.0931], ["H", "4g", 0.4586, 0.2803, 0.8247], ["C", "2e", 0, 0.5151, 0.25], ["C", "2f", 0.5, 0.58, 0.25], ["C", "4g", 0.0776, 0.3119, 0.8286], ["C", "4g", 0.1464, 0.1436, 0.7311], ["C", "4g", 0.3583, 0.448, 0.5707], ["C", "4g", 0.4296, 0.3947, 0.1645], ["O", "4g", 0.1348, 0.1365, 0.5932], ["O", "4g", 0.2175, 0.0088, 0.7872], ["O", "4g", 0.2878, 0.424, 0.0101], ["O", "4g", 0.3692, 0.1841, 0.5536]], "relaxed_in": "r²SCAN+rVV10", "starting_structure": "a measured one from the Crystallography Open Database"}, "ground_state": {"method": "r²SCAN+rVV10", "program": "dft", "energy_above_hull_meV_per_atom": 121}, "notes_on_the_results": {"notes": ["By their coarse meshes of k-points, the list's energies can be several meV off.", "Its volume ends 7% smaller than in the measured structure from which it began.", "Spins are opposed in all of the Co–Co pairs at 4.54 Å and in all at 4.73 Å. The spins form (112) layers 1.6 Å apart, two up and two down.", "This is the lowest state found from 26 collinear starts. The list's distances and energies, per Co, are from rougher runs with fewer k-points, on the structure relaxed from parallel spins. With the full k-points, and relaxed only where that promised a gain, this state lies 6.1 meV per Co below parallel spins. Relaxing this order promised next to no gain, so its structure is the one to which the parallel start relaxed. The list leaves out further states, from −4.5 up."]}}